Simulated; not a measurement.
{"formula": "Eu3HgO", "space_group": "Pm-3m", "property": "relaxed structure and formation energy", "method": {"name": "r²SCAN+rVV10", "program": "our DFT code", "known_error": "On compounds with a large volume per atom in our tests, it missed measured formation enthalpies by 0.06 eV per atom and volumes by 1.7% on average. Its competing phases and elements may have used any of our builds. Put on one zero, their energies agreed within 0.13 meV per atom in nine of ten, but about one magnetic run in fifty ended in another state."}, "notes": ["A learned potential took the relaxation's first steps, and DFT finished it. No distortion of lower symmetry was looked for, except any that an order of spins or orbitals brings, so the crystal may be unstable against one.", "The values with spin–orbit coupling rest on a further run, with no atom moved and the spins started along c. All the others leave it out. In our tests on six compounds, our DFT code and VASP differed by 0.01 eV per atom on average in the coupling's effect on the formation energy.", "The hull is built from a list of measured and predicted phases of these elements, in the same method. Most of those were relaxed by a learned potential and then loosely by DFT, which in a few left the potential's cell as it was.", "The states at the Fermi level are averaged over about 0.1 eV.", "Our list of phases has no other structure of this formula, so none was compared.", "r²SCAN puts Eu's filled 4f levels too high, which narrows the gap of a compound of divalent Eu or closes it, and its volume can be 5% too small. It also binds trivalent Eu too weakly, by about 0.6 eV for each Eu atom beyond its usual error, in our test against measurement."], "caution": "Some of these results are doubtful; see the notes after them.", "values": {"formation_energy_eV_per_atom": -1.504, "energy_above_hull_meV_per_atom": 11, "cohesive_energy_eV_per_atom": 3.66, "band_gap_eV": 0.0, "states_at_fermi_level_per_eV_per_atom": 1.26, "unenhanced_sommerfeld_coefficient_mJ_per_K2_per_mol_of_atoms": 2.97, "density_g_per_cm3": 9.12, "volume_Å3_per_atom": 24.5, "magnetic_order": "ferromagnetic", "kind_of_order_is_decided_in_this_method": true, "net_moment_μB_per_formula_unit": 22.45, "formation_energy_with_spin_orbit_eV_per_atom": -1.539, "band_gap_with_spin_orbit_eV": 0.0, "states_at_fermi_level_with_spin_orbit_per_eV_per_atom": 1.26, "dimensions_of_bonding": 3, "is_polar": false, "nearest_neighbours_Å": {"Eu–O": 2.48, "Eu–Hg": 3.51}, "neighbours": {"Eu": "2 O at 2.48 Å (180° apart), 8 Eu at 3.51 Å and 4 Hg at 3.51 Å", "Hg": "12 Eu at 3.51 Å [cuboctahedron]", "O": "6 Eu at 2.48 Å [OEu₆ octahedron]"}, "lowest_mixture_of_other_formulas": [{"formula": "Eu9Hg4", "space_group": "I4/m", "share_of_atoms": 0.52, "formation_energy_eV_per_atom": -0.415, "structure_is_by_analogy": true}, {"formula": "EuO", "space_group": "Fm-3m", "share_of_atoms": 0.4, "formation_energy_eV_per_atom": -3.118, "structure_is_from": "the Materials Project"}, {"formula": "EuHg", "space_group": "Pm-3m", "share_of_atoms": 0.08, "formation_energy_eV_per_atom": -0.655, "structure_is_from": "the Materials Project"}], "energy_above_that_mixture_meV_per_atom": 11}, "structure": {"cell": {"a": 4.966}, "sites": [["Eu", "3c", 0, 0.5, 0.5], ["Hg", "1a", 0, 0, 0], ["O", "1b", 0.5, 0.5, 0.5]], "relaxed_in": "r²SCAN+rVV10", "before_relaxation": {"source": "a calculated one from the Alexandria database", "space_group": "Pm-3m", "cell": {"a": 5.05}, "sites": [["Eu", "3c", 0, 0.5, 0.5], ["Hg", "1a", 0, 0, 0], ["O", "1b", 0.5, 0.5, 0.5]]}}, "notes_on_the_results": {"notes": ["The formation energy is relative to distorted bcc Eu (antiferromagnetic in r²SCAN+rVV10), solid Hg and O₂ molecules.", "The relaxed crystal is itself among the listed phases, one from Alexandria.", "r²SCAN+rVV10 can choose the wrong magnetic order in a metal."]}, "run_times": {"relaxation_and_ground_state": ["The learned potential PET-OMat, first guess at the structure, which DFT may not use (5 atoms): 16 s on 4 vCPUs (AMD EPYC).", "Our DFT code, r²SCAN+rVV10 single point, 11 runs (spin-polarised): from 7 s (5 atoms, 5×5×5 k-mesh) to 72 s (20 atoms, 64 k-points, light settings) on 4 vCPUs, summing to 5.2 min.", "Our DFT code, r²SCAN+rVV10 relaxation, 2 runs (spin-polarised): 16 s (5 atoms, 500 k-points, 4 steps) and 23 s (10 atoms, 6×6×6 k-mesh, 5 steps) on 4 vCPUs.", "Our DFT code, r²SCAN+rVV10 relaxation (20 atoms, 108 k-points, spin-polarised, 4 steps): 31 s on 16 vCPUs (AMD EPYC).", "Our DFT code, r²SCAN+rVV10 single point with band energies (5 atoms, 1,024 k-points, bands at 100 k-points, spin-polarised): 24 s on 4 vCPUs (AMD EPYC 9R45).", "Our DFT code, r²SCAN+rVV10 single point with density of states (5 atoms, 128 k-points, 1,024-point k-mesh for the density of states, spin-polarised): 11 s on 4 vCPUs (Intel Xeon 6975P-C).", "Our DFT code, r²SCAN+rVV10+SOC single point with density of states (5 atoms, 128 k-points, 1,024-point k-mesh for the density of states): 5.0 min on 4 vCPUs (Intel Xeon 6975P-C).", "Together these used 55 vCPU-minutes."]}}